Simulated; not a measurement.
{"formula": "CsCu3Zn2Ti2O10Cl", "space_group": "P-3m1", "property": "magnetic ground state among collinear orders", "method": {"name": "r²SCAN", "program": "dft", "known_error": "On oxides and halides that come out as metals without a U in our tests, it told rightly whether a magnet has a net moment or is an antiferromagnet in 25 of 44, and gave moments to 32 of 38 that have no magnetic order."}, "caution": "Some of these results are doubtful; see the notes after them.", "structure": {"cell": {"a": 6.359, "c": 8.445}, "sites": [["Cs", "1a", 0, 0, 0], ["Cu", "3f", 0.5, 0, 0.5], ["Zn", "2d", "1/3", "2/3", 0.205], ["Ti", "2d", "1/3", "2/3", 0.7756], ["Cl", "1b", 0, 0, 0.5], ["O", "2d", "1/3", "2/3", 0.5063], ["O", "2d", "1/3", "2/3", 0.9809], ["O", "6i", 0.4982, 0.5018, 0.72]], "relaxed_in": "r²SCAN", "starting_structure": "a calculated one from the Open Quantum Materials Database"}, "values": {"magnetic_order": "none", "kind_of_order_is_decided_in_this_method": true, "net_moment_μB_per_formula_unit": 0.0}, "ground_state": {"method": "r²SCAN", "program": "dft", "energy_above_hull_meV_per_atom": 52}, "notes_on_the_results": {"notes": ["No lower state came from starting with parallel or opposed spins.", "By the formula's charges, there are holes on its Cu or its anions, which r²SCAN may spread too far. So the real crystal may have moments or a gap, as most other salts with such holes do in our calculations."]}}